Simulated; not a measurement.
{"film": "amorphous In–Zn oxide (In:Zn = 5:1)", "defect": "one added H", "method": "Plane-wave PAW DFT in VASP 6.6.1, with the potentials In_d, Ga_d_GW, Zn, O and H, at 450 eV, in a periodic amorphous cell of about 72 metal atoms, made self-consistent at the one k-point (¼, ¼, ¼). Each run begins with a rough one in PBEsol, which in a charged cell gives a BRMIX warning, as it starts from neutral atoms. Every run is a single point at a structure that r²SCAN relaxed in our DFT code, in a cell that a learned potential had quenched. A defect's structure is a minimum from a search about one site. It needn't be the lowest there, nor its charge the stable one. The cell has one defect for about 100 O, and a uniform background cancels any charge. Its O are matched to the perfect film's by the least movement, which also names any vacant site, and a distance from the defect is from the nearest of that site and its H. r²SCAN and LAK are meta-GGAs, and HSE06 is a screened hybrid. A quadrupole coupling, as NMR sees it, is C_Q = eQV_zz/h, where V_zz is the largest principal value in size of the electric field gradient at the nucleus, with the atoms at rest and no spin. η is that tensor's asymmetry, from 0 to 1, and near 1 the sign of C_Q means little. Q is 2.85783 for ²H, −25.58 for ¹⁷O, 772 for ¹¹⁵In, 107 for ⁷¹Ga and 122 for ⁶⁷Zn, in mb (Pyykkö, Mol. Phys. 116, 1328, 2018), the last good to 8%. The cores are frozen, so their polarisation is left out. The atoms described are any H, any hydroxyl's O, the nearest metal to any H on metal and, where electrons are trapped, the nearby metal or pair of metals whose spheres gain most s electrons in r²SCAN. Beside an H, those must also match the metals that hold the electrons in our DFT code. If that leaves no O or no metal, the most changed one is added, which is that within 4 Å whose 1s level the defect moves most, up or down. In, Ga and Zn count as bonded to O within 2.65, 2.35 and 2.5 Å, and to H within 2.45, 2.2 and 2.25, and H to O within 1.3.", "film's_making": "The film is modelled by 7 cubic, periodic and stoichiometric cells of 174 atoms, with no surface and no hydrogen of their own. A learned potential cooled each from a melt, at 30 K/ps from 1,900 to 700 K, at no pressure. Most compositions were cooled more slowly, but those like this one then tend to crystallise. 1 more of this film's cells was dropped for beginning to crystallise. r²SCAN relaxed the cells to zero pressure, though a cube keeps a shear stress of about 1 GPa, and aged them: it put a vacancy (neutral, and +2) or a proton at each O, or a hydride beside each metal atom, relaxed, undid that and relaxed again, and kept any form that was over 0.04 eV lower with no O–O or metal–metal bond. A wider search can still find lower ones. A sputtered or ALD film isn't made so, and its structure may differ.", "known_errors": "Against PySCF's r²SCAN with all electrons in 11 small molecules, the gradients at In, Ga and Zn were on average 10 to 12% too small with the usual potentials, and 2 to 4% with semicore ones, which free the next s and p shells. With either they were about 4% too small at O, and 3% too large at H. In four cells of amorphous InGaZnO₄, semicore potentials raised In's by 10%, Ga's by 9% and Zn's by 4%. No value here is corrected for that. In five defects' cells with the usual potentials, a cutoff of 600 eV or four k-points moved an element's in r²SCAN by under 1% on average. No larger cell was tried, and no second code has repeated a film.", "lab_check": "Against seven measured couplings of Zn, Ga and O in crystalline oxides and hydroxides, r²SCAN's median miss was 20%, which misses our bar of 15%, LAK's 20% and HSE06's 18%. r²SCAN's were 20 to 26% too small at three Ga, 43% at the one Zn, and up to 17% too large at three O. With semicore potentials, which we tried afterwards, its median miss was 18%. We found none at In or H, or in a film.", "series": "Quadrupole couplings: added H atoms in amorphous In–Zn oxide (In:Zn = 5:1)", "cell": {"name": "cell 2, site 88", "atoms_with_no_defect": "In60 Zn12 O102", "side_Å": 13.31, "film's_density_g/cm³": 6.63}, "charge": "−1", "hydrogen_is": "H on metal", "atoms_within_4_Å_of_the_defect_or_described_below,_by_their_numbers_in_this_cell,_xyz_in_Å": "H 174: 0.00 0.00 0.00; In 48: 1.11 -1.01 -1.21; In 16: -1.01 -1.79 1.09; Zn 64: -0.91 1.17 -2.13; O 130: 0.58 -2.56 0.08; O 162: -2.44 -0.28 1.19; O 88: -0.05 -0.36 -2.79; O 79: -0.76 2.62 -0.77; O 102: 2.81 -0.36 -0.28; Zn 61: 2.56 0.40 1.41; O 113: -0.18 -1.04 2.90; O 75: -2.72 0.83 -1.26; O 131: 1.39 1.78 2.21; In 35: 0.65 3.04 0.70; In 8: -2.55 1.87 0.54; In 46: -0.55 0.96 3.22; O 167: -1.31 2.50 2.08; O 134: -2.34 -2.66 -0.48; In 55: -3.72 -1.09 -0.62", "about_this_form": ["A wider search in r²SCAN has since found a lower form at this site and charge.", "This form came from a search for H on metal, which usually isn't the lowest at this charge: in r²SCAN a hydroxyl beside a metal–metal bond is often lower."], "nuclei": [{"nucleus": "²H of atom 174", "is": "an H on metal", "neighbours_(and_how_many_O_each_metal_has)": "In at 1.93 Å (4 O), In at 2.33 Å (5 O); nearest O at 2.63 and 2.73 Å", "C_Q_MHz": {"r²SCAN": 0.027, "LAK": 0.028, "HSE06": 0.027}, "η": {"r²SCAN": 0.5, "LAK": 0.49, "HSE06": 0.5}}, {"nucleus": "¹⁷O of atom 130", "is": "the most changed O within 4 Å", "neighbours_(and_how_many_O_each_metal_has)": "In at 2.04 Å (5 O), In at 2.05 Å (5 O), In at 2.09 Å (4 O)", "from_the_defect_Å": 2.63, "in_the_perfect_film": "In at 2.00 Å (5 O), In at 2.07 Å (5 O), In at 2.09 Å (5 O)", "moved_from_there_Å": 0.54, "in_the_perfect_film_in_r²SCAN": {"C_Q_MHz": 4.41, "η": 0.19}, "C_Q_MHz": {"r²SCAN": 5.05, "LAK": 4.57, "HSE06": 5.39}, "η": {"r²SCAN": 0.18, "LAK": 0.2, "HSE06": 0.16}}, {"nucleus": "¹¹⁵In of atom 48", "is": "the nearest metal to an H on metal", "neighbours": "O at 2.05, 2.07, 2.09 and 2.11 Å; H at 1.93 Å; nearest metal Zn at 3.11 Å", "from_the_defect_Å": 1.93, "in_the_perfect_film": "O at 2.04, 2.07, 2.07, 2.07 and 2.35 Å; nearest metal In at 3.17 Å", "moved_from_there_Å": 0.53, "in_the_perfect_film_in_r²SCAN": {"C_Q_MHz": 268, "η": 0.26}, "C_Q_MHz": {"r²SCAN": 214, "LAK": 211, "HSE06": 226}, "η": {"r²SCAN": 0.36, "LAK": 0.36, "HSE06": 0.38}}], "other_atoms_within_4_Å": {"columns": "the atom (and its neighbours), its distance from the defect in Å, C_Q in MHz in the perfect film in r²SCAN, the same here in r²SCAN, LAK and HSE06, and η here in r²SCAN", "rows": ["In 16 (5 O and 1 H, was 5 O) 2.33 -216 -233 -233 -246 0.85", "Zn 64 (4 O) 2.59 28.7 27.5 27.9 28.1 0.89", "O 162 (In4) 2.73 -2.41 -1.89 -1.72 -2.00 0.60", "O 88 (InZn2) 2.82 4.97 3.40 3.01 3.63 0.84", "O 79 (In3Zn) 2.84 -2.30 -2.57 -2.37 -2.71 0.86", "O 102 (InZn2) 2.85 5.03 4.73 4.20 4.98 0.17", "Zn 61 (4 O) 2.95 -23.6 25.4 25.7 26.0 0.78", "O 113 (In3) 3.08 4.20 4.62 4.21 4.94 0.68", "O 75 (In3Zn) 3.11 -1.62 -1.59 -1.66 -1.56 0.92", "O 131 (In3Zn) 3.16 1.98 1.46 1.42 1.59 0.85", "In 35 (5 O, was 4 O) 3.18 134 119 117 124 0.78", "In 8 (6 O) 3.21 -286 -299 -297 -315 0.14", "In 46 (5 O) 3.40 -220 -201 -202 -213 0.86", "O 167 (In3Zn, was In2Zn) 3.51 2.71 -1.75 -1.57 -1.88 0.88", "O 134 (In4) 3.57 -2.32 -2.36 -2.19 -2.51 0.74", "In 55 (6 O) 3.92 -275 -270 -267 -285 0.77"]}, "run_times": ["r²SCAN ground state, with core levels and field gradients, in VASP, 2 runs (174 to 175 atoms): 462 to 627 s each on 16 vCPUs (AMD EPYC, Intel Xeon).", "LAK ground state, with core levels and field gradients, in VASP (175 atoms): 887 s on 16 vCPUs (AMD EPYC).", "HSE06 ground state, with core levels and field gradients, in VASP (175 atoms): 2,277 s on 16 vCPUs (Intel Xeon)."]}